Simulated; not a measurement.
{"formula": "C3H6Cl9N7OP6", "space_group": "P-1", "property": "relaxed structure and formation energy", "method": {"name": "r²SCAN+rVV10", "program": "dft", "known_error": "On molecular and organic crystals with hydrogen in our tests, none with a Hubbard U, it put 14 formation energies 0.1 eV per atom below their measured enthalpies, and made volumes 5% too small, on average. Its competing phases and elements may have used any of our builds. Put on one zero, their energies agreed within 0.13 meV per atom in nine of ten, but about one magnetic run in fifty ended in another state."}, "notes": ["The hull is built from a list of measured and predicted phases of these elements, in the same method. Most of those were relaxed by a learned potential and then loosely by DFT, which in a few left the potential's cell as it was.", "The cohesive energy is relative to free atoms, and not to free molecules.", "An organic compound can lie far above the hull and still keep, since its bonds change only over high barriers.", "The groups are judged by their atoms' distances, and leave out bonds to metals.", "A label such as C1 counts that element's sites, in the structure's order.", "The formation energy is relative to graphite, H₂ molecules, black P (measured enthalpies usually start from red P or else from white P, which lies higher), O₂ molecules, N₂ molecules and Cl₂ molecules.", "Our list of phases has no other structure of this formula, so none was compared.", "In a crystal of molecules, the gap in r²SCAN+rVV10 was typically 35 to 45% narrower than by G₀W₀ in our tests."], "values": {"formation_energy_eV_per_atom": -0.595, "energy_above_hull_meV_per_atom": 111, "cohesive_energy_eV_per_atom": 3.93, "band_gap_eV": 4.38, "gap_is_direct": false, "least_direct_gap_eV": 4.4, "density_g_per_cm3": 2.09, "volume_Å3_per_atom": 16.42, "magnetic_order": "none", "covalent_groups_of_non_metals_per_formula_unit": {"C3H6Cl9N7OP6": 1}, "dimensions_of_bonding": 0, "is_polar": false, "nearest_neighbours_Å": {"C–H": 1.09, "C–O": 1.46, "C–N": 1.5, "P–N": 1.57, "P–O": 1.57, "P–Cl": 1.98}, "neighbours": {"C1": "2 H at 1.09 Å (108° apart), 1 N at 1.50 Å and 1 C at 1.51 Å (N–C–C 111°)", "C2": "2 H at 1.09 Å (108° apart) and 2 C at 1.51 Å (C–C–C 112°)", "C3": "2 H at 1.09 Å (109° apart), 1 O at 1.46 Å and 1 C at 1.51 Å (O–C–C 109°)", "H1, H2, H3, H4, H5 and H6": "1 C at 1.09 Å", "P1, P3, P5 and P6": "2 N at 1.57 to 1.59 Å (118 to 119° apart) and 2 Cl at 1.98 to 2.04 Å", "P2": "1 O at 1.57 Å and 3 N (1 at 1.59, 1 at 1.60 and 1 at 1.67 Å)", "P4": "3 N (2 at 1.59 and 1 at 1.66 Å) and 1 Cl at 2.02 Å", "O": "1 C at 1.46 Å and 1 P at 1.57 Å (C–O–P 121°)", "N1, N2, N4, N5, N6 and N7": "2 P at 1.57 to 1.60 Å (117 to 122° apart)", "N3": "1 C at 1.50 Å and 2 P at 1.66 and 1.67 Å", "Cl1, Cl2, Cl3, Cl4, Cl5, Cl6, Cl7, Cl8 and Cl9": "1 P at 1.98 to 2.04 Å"}, "lowest_mixture_of_other_formulas": [{"formula": "PNCl2", "space_group": "P4_1", "share_of_atoms": 0.475, "formation_energy_eV_per_atom": -0.78, "structure_is_from": "our own calculations"}, {"formula": "NH4Cl", "space_group": "P-43m", "share_of_atoms": 0.263, "formation_energy_eV_per_atom": -0.706, "structure_is_from": "the Materials Project"}, {"formula": "PON", "space_group": "I2_12_12_1", "share_of_atoms": 0.094, "formation_energy_eV_per_atom": -1.325, "structure_is_from": "the Materials Project"}, {"formula": "C", "share_of_atoms": 0.094}, {"formula": "PN2H", "space_group": "P2_12_12_1", "share_of_atoms": 0.05, "formation_energy_eV_per_atom": -0.521, "structure_is_from": "the Materials Project"}, {"formula": "P", "share_of_atoms": 0.025}], "energy_above_that_mixture_meV_per_atom": 111}, "measured": ["The calculation began from the structure of COD 7015776 (doi:10.1039/c1dt10073d).", "Measured: volume 16.89 Å³/atom (120 K, diffraction)."], "structure": {"cell": {"a": 8.151, "b": 8.904, "c": 14.943, "alpha": 96.34, "beta": 94.72, "gamma": 101.38}, "sites": [["C", "2i", -0.0004, 0.3555, 0.1929], ["C", "2i", 0.0965, 0.3502, 0.1108], ["C", "2i", 0.1913, 0.5083, 0.0984], ["H", "2i", 0.0114, 0.3005, 0.0501], ["H", "2i", 0.0702, 0.7586, 0.7988], ["H", "2i", 0.0839, 0.3999, 0.2549], ["H", "2i", 0.1864, 0.2758, 0.1198], ["H", "2i", 0.2549, 0.5073, 0.0372], ["H", "2i", 0.2827, 0.5604, 0.1567], ["P", "2i", 0.0419, 0.9119, 0.2709], ["P", "2i", 0.0498, 0.3638, 0.8406], ["P", "2i", 0.2345, 0.1352, 0.8524], ["P", "2i", 0.3205, 0.6006, 0.7911], ["P", "2i", 0.3394, 0.732, 0.6354], ["P", "2i", 0.4351, 0.458, 0.6418], ["O", "2i", 0.0724, 0.6095, 0.0862], ["N", "2i", 0.0559, 0.7387, 0.2482], ["N", "2i", 0.1269, 0.0389, 0.7637], ["N", "2i", 0.1252, 0.5416, 0.8158], ["N", "2i", 0.1973, 0.2976, 0.8879], ["N", "2i", 0.3285, 0.7502, 0.7411], ["N", "2i", 0.3884, 0.4603, 0.7426], ["N", "2i", 0.4411, 0.6102, 0.5949], ["Cl", "2i", 0.0908, 0.9724, 0.4044], ["Cl", "2i", 0.1028, 0.6821, 0.5696], ["Cl", "2i", 0.2131, 0.0046, 0.9554], ["Cl", "2i", 0.2365, 0.0557, 0.2263], ["Cl", "2i", 0.2754, 0.2812, 0.5641], ["Cl", "2i", 0.345, 0.6075, 0.3646], ["Cl", "2i", 0.434, 0.9364, 0.5989], ["Cl", "2i", 0.4608, 0.6717, 0.9119], ["Cl", "2i", 0.4778, 0.1535, 0.8364]], "relaxed_in": "r²SCAN+rVV10", "before_relaxation": {"source": "a measured one from the Crystallography Open Database", "space_group": "P-1", "cell": {"a": 8.291, "b": 8.956, "c": 15.007, "alpha": 95.4, "beta": 95.11, "gamma": 101.33}, "sites": [["C", "2i", 0.0013, 0.3643, 0.1974], ["C", "2i", 0.0985, 0.3591, 0.1164], ["C", "2i", 0.1886, 0.5162, 0.1006], ["H", "2i", 0.0217, 0.3128, 0.0622], ["H", "2i", 0.057, 0.7407, 0.7952], ["H", "2i", 0.0783, 0.4044, 0.2525], ["H", "2i", 0.1798, 0.293, 0.1258], ["H", "2i", 0.2501, 0.5082, 0.0473], ["H", "2i", 0.2691, 0.562, 0.1535], ["P", "2i", 0.0455, 0.9156, 0.2657], ["P", "2i", 0.0499, 0.359, 0.8413], ["P", "2i", 0.2283, 0.1305, 0.857], ["P", "2i", 0.3124, 0.591, 0.7861], ["P", "2i", 0.3334, 0.7217, 0.6297], ["P", "2i", 0.4264, 0.4488, 0.6402], ["O", "2i", 0.0681, 0.6134, 0.0858], ["N", "2i", 0.0555, 0.7428, 0.2459], ["N", "2i", 0.1153, 0.0308, 0.773], ["N", "2i", 0.1231, 0.5347, 0.8145], ["N", "2i", 0.1958, 0.2936, 0.8891], ["N", "2i", 0.3173, 0.7378, 0.7339], ["N", "2i", 0.376, 0.4504, 0.7391], ["N", "2i", 0.4294, 0.598, 0.5908], ["Cl", "2i", 0.0849, 0.9754, 0.398], ["Cl", "2i", 0.1067, 0.6835, 0.5609], ["Cl", "2i", 0.2169, 0.0075, 0.9624], ["Cl", "2i", 0.2432, 0.0517, 0.2251], ["Cl", "2i", 0.2795, 0.271, 0.5633], ["Cl", "2i", 0.3547, 0.6099, 0.3609], ["Cl", "2i", 0.4366, 0.9236, 0.5955], ["Cl", "2i", 0.4555, 0.6628, 0.9036], ["Cl", "2i", 0.4634, 0.1452, 0.8357]]}}, "notes_on_the_results": {"notes": ["DFT reaches this structure both by itself and after a learned potential has taken the relaxation's first steps. No distortion of lower symmetry was looked for, except any that an order of spins or orbitals brings, so the crystal may be unstable against one.", "Through their 2 N and 2 Cl, P1, P3, P5 and P6 each share corners with 2 P (P–N–P 117 to 122°). Through its 1 O and 3 N, P2 shares corners with 3 P (P–N–P 120 to 124°). Through its 3 N and 1 Cl, P4 shares corners with 3 P (P–N–P 118 to 124°). That count leaves out C.", "The strongest bonds, judged by their lengths, form separate C₃H₆P₆ON₇Cl₉ groups, and the shortest contact between those is H–O at 2.37 Å. Between atoms other than H it is O–O at 3.05 Å.", "The PNCl₂ in the mixture lies 26 meV per atom below a measured form, which is in space group Pnma (COD 1527202).", "No moments survive from a start with parallel spins.", "The band gap is indirect, from the zone-boundary point k = (0.5, 0, −0.5) to the zone-boundary point k = (0.5, −0.5, 0.5). The least direct gap lies at a point near k = (0.46, −0.11, 0.22). Here k is in the reciprocal axes of the conventional cell."]}, "run_times": {"relaxation_and_ground_state": ["The learned potential PET-MAD, first guess at the structure, which DFT may not use (64 atoms): 34 s on 4 vCPUs (Intel Xeon).", "r²SCAN+rVV10 single point, 2 runs (64 atoms, spin-polarised): 16 s (12 k-points) and 21 s (8 k-points) on 16 vCPUs.", "r²SCAN+rVV10 relaxation, 4 runs (64 atoms): from 37 s (9 k-points, 6 steps) to 57 s (8 k-points, 7 steps) on 16 vCPUs (Intel Xeon), summing to 3.1 min.", "r²SCAN+rVV10 single point with band energies, 3 runs (64 atoms, 12 k-points): from 33 s (bands at 15 k-points) to 73 s (bands at 62 k-points) on 16 vCPUs (Intel Xeon), summing to 2.7 min.", "Together these used 1.7 vCPU-hours."]}}